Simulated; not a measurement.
{"formula": "C12H12Cu2N8", "space_group": "P2_1/c", "property": "Bader charges", "method": {"name": "r²SCAN+rVV10, with Bader's analysis of the density", "program": "our DFT code", "known_error": "In our tests on over 100 crystals, our DFT code's and VASP's mean charges of an element differed by 0.01 e in the median, and by about 0.3 e at most, in perchlorates, where our DFT code's match a calculation with all the electrons."}, "notes": ["Sites are numbered by element in the order of the structure's list, and are given only where an element's atoms differ by 0.05 e or more.", "A Bader charge is not an oxidation state: in a salt it's usually smaller, and in an alloy it also counts how the atoms share the space.", "Our own script averages the atoms' charges, and gives any maximum of the density on a bond between two like atoms of a non-metal or metalloid to those atoms.", "The remaining notes are on the crystal's structure and ground state.", "The gap in r²SCAN+rVV10 is typically 20 to 30% too narrow, by our tests."], "structure": {"cell": {"a": 3.765, "b": 18.238, "c": 9.943, "beta": 94.16}, "sites": [["Cu", "4e", 0.1292, 0.137, 0.2881], ["C", "4e", 0.0928, 0.0074, 0.6337], ["C", "4e", 0.1673, 0.0625, 0.5425], ["C", "4e", 0.1867, 0.0162, 0.7812], ["C", "4e", 0.2035, 0.721, 0.617], ["C", "4e", 0.3493, 0.1318, 0.5881], ["C", "4e", 0.4871, 0.6525, 0.4677], ["N", "4e", 0.0723, 0.055, 0.4096], ["N", "4e", 0.0702, 0.7274, 0.1616], ["N", "4e", 0.3381, 0.6599, 0.5797], ["N", "4e", 0.3732, 0.1388, 0.1305], ["H", "4e", 0.0965, 0.069, 0.8175], ["H", "4e", 0.067, 0.5277, 0.3372], ["H", "4e", 0.1565, 0.173, 0.6165], ["H", "4e", 0.4746, 0.0137, 0.8043], ["H", "4e", 0.4941, 0.1549, 0.5068], ["H", "4e", 0.5327, 0.1226, 0.6763]], "relaxed_in": "r²SCAN+rVV10", "starting_structure": "a measured one from the Crystallography Open Database"}, "values": {"mean_charges_e": {"Cu": 0.82, "C": 0.75, "N": -1.42, "H": 0.05}, "charges_of_unlike_sites_e": {"C1": 0.52, "C2": 0.53, "C3": -0.03, "C4": 1.77, "C5": -0.03, "C6": 1.78, "N1": -1.3, "N2": -1.43, "N3": -1.51, "N4": -1.43}, "mean_basin_volumes_Å3": {"Cu": 13.8, "C": 8.3, "N": 16.8, "H": 6.1}}, "ground_state": {"method": "r²SCAN+rVV10", "program": "our DFT code", "energy_above_hull_meV_per_atom": 226, "magnetic_order": "none"}, "notes_on_the_results": {"notes": ["The remaining notes are on the crystal's structure and ground state.", "Its volume ends 6% smaller than in the measured structure from which it began. The calculation leaves out thermal and zero-point expansion."]}, "run_times": {"this_property": ["Our DFT code, r²SCAN+rVV10 single point with Bader charges (68 atoms, 54 k-points): 53 s on 16 vCPUs (AMD EPYC)."]}}